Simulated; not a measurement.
{"formula": "CaZn2P2", "space_group": "P-3m1", "property": "relaxed structure and ground state", "method": {"name": "optB88-vdW", "program": "VASP 6.6.1", "in_general": "The crystal is relaxed with density functional theory in VASP, a plane-wave PAW code, using optB88-vdW, a nonlocal van der Waals functional, with spin. DFT starts from a learned potential's guess (PET-MAD or PET-OMat) where that lies near the starting structure, and from the starting structure too where the guess goes far. A few collinear magnetic orders are tried wherever a moment survives, and the relaxation keeps the starting symmetry unless such an order lowers it. All this is at 0 K, for perfectly ordered crystals, without zero-point energy, spin–orbit coupling or a Hubbard U. VASP gives the energies, forces and stresses, and our own optimiser moves the atoms and the cell, with the stress corrected for the finite cutoff."}, "structure": {"cell": {"a": 4.038, "c": 6.809}, "sites": [["Ca", "1a", 0, 0, 0], ["Zn", "2d", "1/3", "2/3", 0.3652], ["P", "2d", "1/3", "2/3", 0.7404]], "relaxed_in": "optB88-vdW", "starting_structure": "a measured one from the Crystallography Open Database", "before_relaxation": {"space_group": "P-3m1", "cell": {"a": 4.038, "c": 6.836}, "sites": [["Ca", "1a", 0, 0, 0], ["Zn", "2d", "1/3", "2/3", 0.3682], ["P", "2d", "1/3", "2/3", 0.7394]]}}, "values": {"volume_Å3_per_atom": 19.23, "density_g_per_cm3": 4.02, "formation_energy_eV_per_atom": -0.775, "band_gap_eV": 0.91, "least_direct_gap_eV": 0.95, "magnetic_order": "none"}, "measured": ["Measured at an unlisted temperature: a = 4.038 Å and c = 6.836 Å (Zeitschrift für Naturforschung B 32, 753, 1977; COD 7221217). The relaxed volume is 0.4% smaller. In the measured cell, the relaxed fractional coordinates put every atom within 0.03 Å of its measured place."], "notes_on_the_results": {"notes": ["Relaxed CaZn₂P₂: space group P-3m1, 5 atoms in the primitive cell, 19.23 Å³ per atom, 4.02 g/cm³", "Neighbours: Ca has 6 P at 2.93 Å [CaP₆ octahedron]. Zn has 4 P (3 at 2.44 and 1 at 2.55 Å) and 3 Zn at 2.97 Å [ZnP₄ tetrahedron]. P has 4 Zn (3 at 2.44 and 1 at 2.55 Å) and 3 Ca at 2.93 Å. The shortest Ca–Zn distance is 3.41 Å.", "Formation energy: −0.775 eV per atom, from fcc Ca (space group Fm-3m), hcp Zn (space group P6_3/mmc) and black P (space group Cmce; measured enthalpies usually start from red P or else from white P, which lies higher).", "Magnetism: no moments survive from a start with parallel spins.", "Band gap (optB88-vdW): 0.91 eV, indirect, from Γ to M. The least direct gap is 0.95 eV, at Γ."]}, "run_times": {"this_calculation": ["VASP, optB88-vdW single point, 3 runs (5 atoms): from 21 s (288 k-points) to 35 s (243 k-points) on 16 vCPUs, summing to 82 s.", "The learned potential PET-OMat, finite-difference Hessian to precondition DFT's relaxation (5 atoms): 8 s on 4 vCPUs (Intel Xeon).", "VASP, optB88-vdW relaxation (5 atoms, 144 k-points, 4 steps): 79 s on 16 vCPUs (Intel Xeon).", "VASP, optB88-vdW single point with band energies (5 atoms, 243 k-points, bands at 199 k-points): 33 s on 16 vCPUs (AMD EPYC).", "Together these used 52 vCPU-minutes."]}}